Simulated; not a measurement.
{"formula": "Mg2Ir2B", "space_group": "Immm", "property": "Mössbauer parameters", "of": {"nucleus": "193Ir"}, "method": {"name": "r²SCAN", "program": "dft", "known_error": "These runs use's own PAW data, which differ from the ground state's."}, "notes": ["Spin–orbit coupling is left out, which can move the gradients at and beside Ir. In our tests it moved some heavy elements' by next to nothing, and Bi's in Bi₂Se₃ by over half.", "The line was fitted to shifts from −2.26 to +0.26 mm/s, so one outside that range may be further off."], "values": {"sites": {"Ir": {"isomer_shift_mm_per_s": 0.3, "quadrupole_splitting_mm_per_s": -5.07, "Vzz_1e21_V_per_m2": -31.2, "asymmetry": 0.58, "Vzz_axis": "along b"}}}, "structure": {"cell": {"a": 3.031, "b": 5.624, "c": 8.479}, "sites": [["Mg", "4i", 0, 0, 0.2843], ["Ir", "4g", 0, 0.2511, 0], ["B", "2b", 0, 0.5, 0.5]], "relaxed_in": "r²SCAN", "starting_structure": "a guess, made by putting other elements into another crystal's structure, and relaxing or resizing it with learned potentials"}, "ground_state": {"method": "r²SCAN", "program": "dft", "energy_above_hull_meV_per_atom": 0, "magnetic_order": "none"}, "notes_on_the_results": {"notes": ["The parameters are for atoms at rest. Velocities are for the γ ray of 73 keV. The splitting has the sign of eQVzz, for the ground level's tabulated quadrupole moment Q of +751 mb (Stone, IAEA, INDC(NDS)-0833, 2021).", "By Löwdin's projections in the DFT code, Ir's d orbitals hold 8.29 electrons, and dxy + dx²−y² − (dxz + dyz)/2 − dz² is +0.20, with z along the axis of Vzz. These counts move charge from anions to cations, so they compare only between sites with like neighbours, and to about 0.03 electron. A positive imbalance makes Vzz more positive, but uneven p orbitals, which aren't counted, often outweigh it.", "The isomer shift is against Ir metal, from the density at the nucleus by a straight line that is fitted to the measured shifts of 7 sites. So few sites make the known error itself unsure, and five of them are complex ions, which we calculated in salts of our own choice."]}, "run_times": {"this_property": ["r²SCAN single point with electric field gradients (5 atoms, 5,400 k-points): 1.7 min on 4 vCPUs (Intel Xeon).", "r²SCAN single point with electric field gradients on a coarser k-mesh as a check (5 atoms, 2,700 k-points): 47 s on 4 vCPUs (Intel Xeon).", "r²SCAN single point (5 atoms, 1,296 k-points): 17 s on 4 vCPUs (AMD EPYC).", "Together these used 11 vCPU-minutes."]}}